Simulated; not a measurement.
{"formula": "PuZnPO", "space_group": "R-3m", "property": "orbital make-up of the electronic states", "method": {"name": "r²SCAN, with Löwdin's projections of the states", "program": "our DFT code", "known_error": "In our tests on 61 crystals, our DFT code and VASP agreed within 0.05 eV on a centre and 1 point on a share nine times in ten, but another choice of orbitals often changes a share by 10 to 60% of itself, and typically moves a centre by 0.1 eV, or by 0.3 for an early metal's d and 0.7 for a metal's p."}, "notes": ["Our DFT code projects the states on free atoms' orbitals, made orthogonal by Löwdin's method, and our own script averages over energy, so counts and shares are approximate.", "A shell's centre is the mean energy of the middle 80% of its filled states, over all its element's atoms, and its marks are the means around their 10% and 90% points. Its count includes its share of the bonds, so a formally empty shell has one too.", "What a shell has below the lowest energy that is counted, as in the 2s bands of N, O and F, is left out, so its count can be short.", "In our tests against measurement (in arXiv:1505.05245 and arXiv:2007.11150), r²SCAN put the d states of Zn and Cd 1.6 to 3.2 eV too high.", "Energies are from the valence-band top, and states are counted down to −12 eV, or −17 for Zn 3d. A shell may have gaps between its marks, so its centre is a mean and needn't be a level. Weight in a distant band can pull a mark far out, and the centre too.", "In reality the 5f states of Pu are much changed by spin–orbit coupling and by correlation, which are left out, so their figures are only a rough guide.", "The shares of the highest filled and the lowest empty state are means over any states that are degenerate with them. Those within 0.3 eV can differ, since a flatter band nearby can outweigh that state.", "The rest of the states lies in shells that aren't named, such as most elements' outer s, or in no orbital, as between the atoms. Most metals' empty p shells aren't projected on, so their neighbours' counts and shares take in part of that weight.", "The d shell of Pu is wide enough to take in part of the neighbours' states, so its weight in the filled states can be too high.", "The remaining notes are on the crystal's structure and ground state.", "A partly filled 5f shell has several states in r²SCAN, and a calculation can end in one that is up to 0.1 eV per atom above the lowest, with another gap and another ranking of the magnetic orders.", "r²SCAN puts the filled 5f levels of plutonium too high and the empty ones too low, so the real gap may be much wider than r²SCAN's.", "The ground state's two gaps alone don't show whether spin–orbit coupling has inverted the bands.", "r²SCAN can choose the wrong magnetic order, or give one to a crystal that really has none."], "caution": "The crystal's structure or ground state is in some doubt; see the notes after the results.", "values": {"filled_shells": {"Pu 6d": {"electrons_per_atom": 1.6, "centre_eV": -4.9, "lower_mark_eV": -9.2, "upper_mark_eV": -1.9}, "Pu 5f": {"electrons_per_atom": 5.3, "centre_eV": -0.94, "lower_mark_eV": -2.9, "upper_mark_eV": -0.3}, "Zn 3d": {"electrons_per_atom": 10.0, "centre_eV": -7.84, "lower_mark_eV": -8.1, "upper_mark_eV": -7.3}, "P 3p": {"electrons_per_atom": 4.4, "centre_eV": -3.4, "lower_mark_eV": -6.6, "upper_mark_eV": -1.6}, "O 2p": {"electrons_per_atom": 4.7, "centre_eV": -4.75, "lower_mark_eV": -5.6, "upper_mark_eV": -3.3}}, "shares_within_0.3_eV_of_the_valence_band_top_percent": {"Pu 5f": 85, "P 3p": 5, "O 2p": 5, "Pu 6d": 2, "the rest": 2}, "shares_within_0.3_eV_of_the_conduction_band_bottom_percent": {"Pu 5f": 84, "Pu 6d": 7, "P 3p": 2, "O 2p": 2, "the rest": 5}, "shares_of_the_highest_filled_state_percent": {"Pu 5f": 80, "O 2p": 8, "P 3p": 7, "Pu 6d": 2, "the rest": 2}, "shares_of_the_lowest_empty_state_percent": {"Pu 5f": 80, "Pu 6d": 10, "P 3p": 2, "O 2p": 1, "the rest": 7}}, "structure": {"cell": {"a": 3.947, "c": 30.783}, "sites": [["Pu", "6c", 0, 0, 0.1183], ["Zn", "6c", 0, 0, 0.3036], ["P", "6c", 0, 0, 0.3861], ["O", "6c", 0, 0, 0.1941]], "relaxed_in": "r²SCAN", "starting_structure": "a calculated one, made by putting other elements into a structure from the Materials Project or the Crystallography Open Database and relaxing it with the learned potential PET-OMat"}, "ground_state": {"method": "r²SCAN", "program": "our DFT code", "energy_above_hull_meV_per_atom": 0, "magnetic_order": "antiferromagnetic"}, "notes_on_the_results": {"notes": ["The remaining notes are on the crystal's structure and ground state.", "The ground state's moments on plutonium are the spins alone, without the orbital moments that spin–orbit coupling brings. The real moments on plutonium, and their order, may be quite different, or they may vanish.", "In its magnetic order, a distortion strains the crystal by up to 0.6% and shifts atoms by up to 0.02 Å, which is averaged out in the structure that is given."]}, "run_times": {"this_property": ["Our DFT code, r²SCAN single point with density of states (16 atoms, 120 k-points, 756-point k-mesh for the density of states, spin-polarised): 64 s on 16 vCPUs (AMD EPYC)."]}}